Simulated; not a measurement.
{"material": "amorphous Al₃₉Hf₃₇Mg₂₄ oxide", "nominal_atomic_percent": {"Al": 15.2, "Hf": 14.42, "Mg": 9.36, "O": 61.01}, "how_its_cells_were_made": "The learned potential PET-MAD-S 1.6 cooled 6 melts of about 103 atoms (starting temperature 4100 to 4300 K) at 90 to 95 K/ps, with its pressure corrected to DFT's, to 45% of their starting temperature, and then to 300 K in a few ps. VASP, in r²SCAN+rVV10 without spin, then relaxed each glass's atoms and volume at 0 K. Springs kept the hot anions from pairing. So fast a quench leaves more disorder than a real glass has, and the composition may really crystallise or unmix.", "cell": "Number 3 of 6. One cell's values scatter about the glass's.", "atoms_in_the_cell": {"Al": 14, "Hf": 14, "Mg": 10, "O": 59}, "structure": {"method": "A learned potential's quench, last relaxed in r²SCAN+rVV10 by our DFT code.", "cubic_cell_side_angstrom": 10.347, "positions_angstrom": {"Al": [[9.64, 1.1, 6.17], [6.5, 7.2, 8.43], [5.35, 3.07, 7.43], [6.5, 8.64, 5.75], [3.2, 2.52, 9.18], [6.01, 5.5, 5.39], [9.46, 4.2, 1.86], [9.11, 9.13, 3.73], [4.46, 10.11, 5.21], [2.85, 6.01, 4.75], [2.4, 10.04, 7.82], [4.79, 5.13, 10.09], [9.17, 5.76, 4.22], [6.99, 1.06, 4.66]], "Hf": [[0.63, 6.79, 6.95], [3.82, 2.92, 4.29], [7.23, 6.58, 2.28], [1.87, 5.41, 1.84], [8.54, 3.93, 6.47], [6.44, 3.39, 2.49], [1.73, 10.1, 4.17], [9.87, 9.98, 8.89], [5.34, 10.26, 8.62], [1.03, 9.24, 1.12], [2.99, 7.49, 9.68], [3.91, 0.55, 1.58], [8.88, 1.29, 1.53], [9.6, 6.84, 9.77]], "Mg": [[7.12, 9.4, 0.59], [3.78, 7.71, 6.56], [0.3, 3.81, 9.11], [7.72, 4.53, 9.97], [0.84, 3.4, 4.19], [3.13, 4.72, 7.18], [7.88, 1.77, 8.66], [1.87, 2.25, 6.62], [4.62, 7.85, 3.07], [1.4, 2.32, 1.48]], "O": [[10.33, 2.77, 6.01], [4.98, 6.61, 9.18], [8.67, 7.36, 3.59], [1.95, 3.34, 8.27], [6.5, 7.17, 6.67], [1.95, 7.36, 5.49], [1.17, 7.07, 0.53], [7.78, 6.24, 9.05], [8.06, 4.64, 3.01], [5.54, 4.01, 4.21], [1.51, 9.13, 9.16], [0.56, 8.77, 3.03], [3.76, 9.88, 3.45], [6.14, 8.04, 1.63], [2.99, 1.96, 0.42], [5.23, 1.29, 4.81], [4.92, 8.4, 4.97], [6.06, 1.78, 8.31], [5.39, 0.19, 0.34], [6.7, 8.83, 9.03], [6.46, 4.26, 6.89], [7.55, 9.65, 4.73], [5.98, 6.42, 3.73], [3.06, 6.49, 3.09], [0.15, 5.6, 8.49], [8.0, 2.08, 5.69], [3.93, 2.97, 6.43], [4.72, 2.25, 2.45], [8.1, 3.13, 0.94], [2.3, 4.4, 5.18], [2.46, 6.54, 7.91], [4.26, 5.89, 5.87], [0.27, 0.74, 0.32], [8.83, 5.74, 0.94], [5.71, 9.96, 6.64], [0.58, 4.07, 0.68], [9.8, 8.1, 7.88], [3.09, 8.93, 0.89], [10.09, 2.57, 2.62], [8.18, 0.58, 10.1], [0.17, 5.18, 3.12], [3.82, 8.83, 8.26], [1.82, 0.51, 2.27], [8.74, 3.5, 8.49], [2.86, 9.85, 6.02], [0.87, 0.61, 7.42], [6.08, 4.85, 0.92], [3.48, 1.01, 8.33], [9.49, 8.68, 0.13], [7.81, 5.35, 5.3], [2.45, 3.67, 2.72], [2.12, 1.71, 4.67], [8.71, 0.46, 7.52], [3.26, 5.62, 0.37], [10.08, 5.46, 5.77], [7.37, 1.71, 3.03], [4.47, 3.81, 8.92], [8.53, 9.83, 2.22], [10.09, 10.3, 4.85]]}}, "density": {"method": "The volume that VASP's r²SCAN+rVV10 gave after the learned potential's quench.", "known_error": "It was 4% from the measured density (root mean square) in 45 oxide glasses and dense films.", "g_per_cm3": 6.09}, "thermal_conductivity": {"method": "Calculated by the harmonic theory of Allen and Feldman, in r²SCAN+rVV10 without spin, by our plane-wave PAW DFT code. That relaxed the cell's atoms again at its volume, to 0.003 eV/Å, and found its force constants by perturbation theory, at 500 eV and Γ. They were interpolated to 4×4×4 wavevectors, with the long-ranged forces of the Born charges. A mode's diffusivity sums its couplings to the others by the heat flux, and we gave that sum's delta function a Gaussian's standard deviation of 1.3 meV, which is four spacings of the lower half of the modes. The modes have Bose–Einstein statistics, and the structure is frozen at every temperature. Anharmonicity, the long free paths of sound waves, any electrons' heat and a film's interfaces are left out.", "known_error": "It usually reads low, and it failed its check on films. For about 55 bulk oxide glasses at room temperature, it gave a median 0.8 of the measured value, and 0.65 to 1.1 for eight in ten. About a quarter of those were measured as diffusivities, which we multiplied by our own heat capacities. For 19 oxide and nitride films the median was 0.8 too, but that range was 0.5 to 1.6, and it predicted the changes between one laboratory's films no better than assuming none. In–Zn and In–Ga–Zn oxides read 0.45 to 0.75, and no oxide of Hf or Zr could be checked. Other temperatures are nearly unchecked, and the cold values can be much lower still, as Si₃N₄'s was at 100 K.", "at_300_k_w_per_m_k": 0.956, "along_x_y_and_z_at_300_k_w_per_m_k": [0.953, 0.952, 0.962], "by_temperature_w_per_m_k": {"100 K": 0.378, "150 K": 0.587, "200 K": 0.751, "250 K": 0.87, "300 K": 0.956, "400 K": 1.06, "500 K": 1.12, "600 K": 1.16}}, "dielectric_response": {"method": "Perturbation theory in r²SCAN+rVV10 by our DFT code, on a shifted 2×2×2 mesh, with the ions' part from the harmonic modes at Γ. One soft mode can dominate that part in a cell.", "known_error": "These weren't themselves checked against measurements. In 356 oxide cells both constants were a median 2% above those of a method in VASP, whose static constant erred by about 25% against measured oxides. That one was 1.6 to 1.8 times too high for five of nine films with much La or Zr, and only 0.4 to 0.6 of the four highest measured constants, those of Nb₂O₅, SrTa₂O₆, LaLuO₃ and a bismuth borate.", "electronic_dielectric_constant": 3.5, "static_dielectric_constant": 12.5, "mean_born_charges_e": {"Al": 2.88, "Hf": 4.62, "Mg": 2.1, "O": -2.14}}, "run_times": ["r²SCAN+rVV10 relaxation, perturbation theory with a field and Allen–Feldman sums in our DFT code (97 atoms): 505 s on 16 vCPUs (AMD EPYC)."]}